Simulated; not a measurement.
{"formula": "Cs3K3SrI8", "space_group": "R-3m", "property": "electric field gradients and quadrupole couplings", "method": {"name": "r²SCAN+rVV10", "program": "dft", "known_error": "In our tests on 74 crystals, 83 quadrupole couplings of various elements lay typically 10% from the measured ones, and within 25% four times in five, though small ones can be far off."}, "notes": ["The gradients are for atoms at rest. Vzz is the tensor's principal value of largest size. A coupling is the size of eQVzz/h, for the isotope's tabulated quadrupole moment Q (Stone, IAEA, INDC(NDS)-0833, 2021). A site's number counts its element's sites in the structure's order.", "Spin–orbit coupling is left out, which can move the gradients at and beside I. In our tests it moved some heavy elements' by next to nothing, and Bi's in Bi₂Se₃ by over half.", "The remaining notes are on the crystal's structure and ground state.", "The gap of a halide in r²SCAN+rVV10 is typically 25 to 35% too narrow, by our tests.", "With spin–orbit coupling a gap in r²SCAN+rVV10 is usually too narrow, so it needn't be nearer the real one than the gap without."], "structure": {"cell": {"a": 10.06, "c": 26.497}, "sites": [["Cs", "9d", 0.5, 0, 0.5], ["K", "9e", 0.5, 0, 0], ["Sr", "3a", 0, 0, 0], ["I", "6c", 0, 0, 0.2591], ["I", "18h", 0.1565, 0.8435, 0.0701]], "relaxed_in": "r²SCAN+rVV10", "starting_structure": "a calculated one from the Alexandria database"}, "values": {"sites": {"Cs": {"Vzz_1e21_V_per_m2": -4.7, "asymmetry": 0.06, "isotope": "133Cs", "quadrupole_coupling_size_MHz": 0.39, "highest_NQR_line_MHz": 0.084}, "K": {"Vzz_1e21_V_per_m2": 0.45, "asymmetry": 0.33, "isotope": "39K", "quadrupole_coupling_size_MHz": 0.65, "highest_NQR_line_MHz": 0.331}, "Sr": {"Vzz_1e21_V_per_m2": 0.55, "asymmetry": 0.0, "isotope": "87Sr", "quadrupole_coupling_size_MHz": 4.09, "highest_NQR_line_MHz": 0.681}, "I1": {"Vzz_1e21_V_per_m2": 1.57, "asymmetry": 0.0, "Vzz_axis": "along c", "isotope": "127I", "quadrupole_coupling_size_MHz": 26.2, "highest_NQR_line_MHz": 7.85}, "I2": {"Vzz_1e21_V_per_m2": 3.56, "asymmetry": 0.46, "Vzz_axis": "towards a neighbouring Sr", "isotope": "127I", "quadrupole_coupling_size_MHz": 59.2, "highest_NQR_line_MHz": 17.1}}}, "ground_state": {"method": "r²SCAN+rVV10", "program": "dft", "energy_above_hull_meV_per_atom": 33, "magnetic_order": "none"}, "notes_on_the_results": {"notes": ["By Löwdin's projections, I1's p orbital along the axis of Vzz holds 1.85 electrons, and the two across it 1.86 each on average; I2's p orbital along the axis of Vzz holds 1.84 electrons, and the two across it 1.84 each on average. These counts move charge from anions to cations, so they compare only between sites with like neighbours, and to about 0.03 electron. In our tests an imbalance of under 0.2 electron followed the gradient poorly."]}, "run_times": {"this_property": ["r²SCAN+rVV10 single point with electric field gradients (15 atoms, 4×4×4 k-mesh): 15 s on 16 vCPUs (Intel Xeon).", "r²SCAN+rVV10 single point (15 atoms, 4×4×4 k-mesh): 27 s on 16 vCPUs (Intel Xeon).", "Together these used 11 vCPU-minutes."]}}